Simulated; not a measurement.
{"formula": "Yb5Mn2O12", "space_group": "C2/m", "property": "a calculation that gave no result", "of": {"calculation": "relaxation and ground state"}, "method": {"name": "r²SCAN+U (U = 1.7 eV on Mn)", "program": "dft"}, "structure": {"cell": {"a": 11.989, "b": 5.591, "c": 7.072, "beta": 107.13}, "sites": [["Yb", "2a", 0, 0, 0], ["Yb", "4i", 0.3061, 0, 0.1449], ["Yb", "4i", 0.3085, 0, 0.6638], ["Mn", "4h", 0, 0.243, 0.5], ["O", "4i", 0.0008, 0, 0.3198], ["O", "4i", 0.4999, 0, 0.683], ["O", "8j", 0.1524, 0.2501, 0.0738], ["O", "8j", 0.163, 0.2604, 0.5833]], "relaxed_in": null, "starting_structure": "a guess, made by putting other elements into another crystal's structure, and relaxing or resizing it with learned potentials"}, "notes_on_the_results": {"notes": ["It was stopped before it finished."]}, "run_times": {"relaxation_and_ground_state": ["The learned potential PET-OMat, first guess at the structure, which DFT may not use (19 atoms): 12 s on 4 vCPUs (AMD EPYC).", "r²SCAN+U single point, 51 runs: from 50 s (19 atoms, 135 k-points, light settings) to 88 min (38 atoms, 60 k-points, spin-polarised, light settings) on 16 vCPUs, summing to 8.3 h.", "r²SCAN+U single point, 3 runs (19 atoms, 48 k-points, spin-polarised): 5.9 to 41 min each on 4 vCPUs (Intel Xeon), summing to 54 min.", "r²SCAN+U single point, 18 runs (spin-polarised): from 19 min (19 atoms, 480 k-points) to 92 min (38 atoms, 90 k-points, light settings) on 32 vCPUs, summing to 14 h.", "r²SCAN+U search for the lowest filling of the orbitals (19 atoms, 15 k-points, spin-polarised, light settings): 6.0 min on 4 vCPUs (Intel Xeon).", "r²SCAN+U relaxation, 2 runs (200 k-points, spin-polarised, 7 steps): 9.0 min (19 atoms) and 72 min (38 atoms) on 16 vCPUs (Intel Xeon).", "r²SCAN+U relaxation, 4 runs (spin-polarised): from 19 min (19 atoms, 480 k-points, 2 steps) to 2.9 h (38 atoms, 200 k-points, 6 steps) on 32 vCPUs (Intel Xeon), summing to 6.3 h.", "r²SCAN+U single point, with its SCF unconverged, 19 runs (spin-polarised): from 5.6 min (19 atoms, 135 k-points, light settings) to 26 min (38 atoms, 72 k-points, light settings) on 16 vCPUs, summing to 4.0 h.", "r²SCAN+U relaxation, with its SCF unconverged, 4 runs (spin-polarised): from 10 min (19 atoms, 480 k-points) to 13 min (38 atoms, 200 k-points) on 16 vCPUs, summing to 47 min.", "Together these used 871 vCPU-hours."]}}